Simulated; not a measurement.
{"formula": "Ce2MnO2S2", "space_group": "C2/m", "property": "altermagnetism and spin splitting", "method": {"name": "r²SCAN", "program": "dft", "known_error": "Its classing of a given order agreed with a second analysis for all 137 antiferromagnets in our tests, so it is as sure as the calculated order and structure."}, "notes": ["The remaining notes are on the crystal's structure and ground state.", "r²SCAN leaves the 4f electron of trivalent Ce at the Fermi level, which can make an insulator a metal. A partly filled 4f shell has several states in r²SCAN, and a calculation can end in one that is up to 0.1 eV per atom above the lowest.", "Beside the open 4f shell of trivalent Ce, Eu or Yb, the gap in r²SCAN usually opens at the 4f levels, and was 4 to 8 times too narrow in our tests on five oxides.", "r²SCAN can choose the wrong magnetic order, or give one to a crystal that really has none."], "values": {"is_altermagnet": false, "largest_spin_moment_within_a_sphere_μB": 3.9}, "structure": {"cell": {"a": 11.434, "b": 3.862, "c": 6.88, "beta": 121.89}, "sites": [["Ce", "4i", 0.1903, 0, 0.7293], ["Mn", "2a", 0, 0, 0], ["O", "4i", 0.1968, 0, 0.0829], ["S", "4i", 0.4385, 0, 0.6808]], "relaxed_in": "r²SCAN", "starting_structure": "a calculated one from the Alexandria database"}, "ground_state": {"method": "r²SCAN", "program": "dft", "energy_above_hull_meV_per_atom": 55, "magnetic_order": "antiferromagnetic"}, "notes_on_the_results": {"notes": ["In the calculated order, Mn spins are opposed in all of the Mn–Mn pairs at 3.86 Å. In the calculated order, Ce spins are opposed in half of the Ce–Ce pairs at 3.75 Å and in none at 3.79 Å. The real crystal's pattern can be another.", "It isn't an altermagnet, since a translation takes one spin's atoms to the other's, which makes the two spins' bands the same at every k-point. None of the orders that were searched is one."]}}